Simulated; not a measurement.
{"formula": "Sr2ZrTe4", "space_group": "Pbam", "property": "surface energy and band edges", "of": {"face": "(0 1 1)", "termination": "Te, with Sr at 0.10 Å beneath it as cut"}, "method": {"name": "r²SCAN+rVV10 on a slab, with HSE06 for the band edges that are marked so", "program": "dft", "known_error": "In our tests on ten faces, ionisation energies were on average 0.4 eV off in HSE06 and 0.8 in r²SCAN, and up to 1.1 and 1.7 too low (MgO), and seven faces' affinities 0.3 and 0.4 eV off on average, and up to 0.9 and 1.2; the surface energy is untested."}, "notes": ["The cut breaks 8.6 Sr–Te (3.24 to 3.76 Å) and 3.5 Zr–Te (2.99 Å) bonds per nm², for the two new faces together.", "The slab is bare and stoichiometric. A learned potential (PET-OMat) chose its cut and starting positions, from which r²SCAN+rVV10 relaxed it, with its middle held. A reconstruction may have been missed.", "The remaining notes are on the crystal's structure and ground state.", "Without spin–orbit coupling, a narrow gap in r²SCAN+rVV10 of a compound of Sb, Te, Hg or Tl can be too wide as well as too narrow.", "With spin–orbit coupling a gap in r²SCAN+rVV10 is usually too narrow, so it needn't be nearer the real one than the gap without."], "values": {"surface_energy_J_per_m2": 0.49, "ionisation_energy_eV": 4.43, "electron_affinity_eV": 3.93, "ionisation_energy_hse06_eV": 4.6, "electron_affinity_hse06_eV": 3.75, "gap_at_face_eV": 0.5, "tensile_surface_stress_averaged_over_directions_N_per_m": 0.2, "outer_atoms_move_out_from_slab_middle_A": {"Te": 0.19}}, "structure": {"cell": {"a": 8.218, "b": 13.367, "c": 4.445}, "sites": [["Sr", "4g", 0.0968, 0.3206, 0], ["Zr", "2b", 0, 0, 0.5], ["Te", "4g", 0.2282, 0.0511, 0], ["Te", "4h", 0.1186, 0.7975, 0.5]], "relaxed_in": "r²SCAN+rVV10", "starting_structure": "a guess, made by putting other elements into a known structure and scaling its cell", "slab": {"atoms": 70, "thickness_A": 21.1, "surface_cell": {"a": 8.22, "b": 14.09, "gamma": 90.0}}}, "ground_state": {"method": "r²SCAN+rVV10", "program": "dft", "energy_above_hull_meV_per_atom": 88, "magnetic_order": "none"}, "notes_on_the_results": {"notes": ["The values leave out spin–orbit coupling, which takes the crystal's gap from 0.50 to 0.34 eV, and can move both band edges."]}, "run_times": {"this_property": ["The learned potential PET-OMat, first guess at the structure, which DFT may not use (14 atoms): 7 s on 4 vCPUs (Intel Xeon).", "The learned potential PET-OMat, screening and relaxations of candidate slabs, 3 runs (at most 128 atoms): from 44 s (1 face) to 4.6 min (13 faces) on 16 vCPUs, summing to 6.7 min.", "r²SCAN+rVV10 relaxation in a fixed cell, 6 runs (cell with vacuum): from 11 s (14 atoms, 15 k-points, 5 steps) to 1.7 min (84 atoms, 4 k-points, 8 steps) on 16 vCPUs, summing to 6.0 min.", "r²SCAN+rVV10 single point, 10 runs: from 8 s (14 atoms, 108 k-points) to 76 s (70 atoms, 8 k-points, cell with vacuum) on 16 vCPUs (AMD EPYC), summing to 5.8 min.", "r²SCAN+rVV10 single point, 3 runs (14 atoms): from 14 s (8 k-points, cell with vacuum) to 38 s (84 k-points) on 4 vCPUs, summing to 74 s.", "r²SCAN+rVV10 single point with band energies, 3 runs (cell with vacuum): from 83 s (28 atoms, 28 k-points, bands at 26 k-points) to 3.4 min (84 atoms, 9 k-points, bands at 12 k-points) on 16 vCPUs (AMD EPYC), summing to 7.3 min.", "r²SCAN+rVV10 single point with band energies, 2 runs (14 atoms, bands at 1 k-point): 34 s (48 k-points) and 35 s (32 k-points) on 4 vCPUs (Intel Xeon).", "HSE06 single point (14 atoms, 32 k-points): 49 s on 32 vCPUs (Intel Xeon).", "HSE06 single point, 3 runs (cell with vacuum): from 29 s (14 atoms, 8 k-points) to 5.5 min (56 atoms, 4 k-points) on 16 vCPUs (AMD EPYC), summing to 8.7 min.", "Together these used 9.8 vCPU-hours.", "These runs were for 3 cuts of its faces together."]}}